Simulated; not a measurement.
{"formula": "Hf2GaC", "space_group": "P6_3/mmc", "property": "surface energy and work function", "of": {"face": "(1 0 -1 1)", "terminations": ["Ga, with Hf at 0.48 Å and C at 1.16 Å beneath it as cut", "Hf, with C at 1.18 Å beneath it as cut"]}, "method": {"name": "r²SCAN on a slab", "program": "dft", "known_error": "In our r²SCAN tests, work functions were 0.2 eV too low on average and up to 0.7 (37 faces of 16 crystals), and five elements' mean surface energies within 21% of measurement; compounds' are untested."}, "notes": ["The surface stress is rough: in our test on one face of a metal, it went from 0.8 to 1.9 N/m with the mesh and the thickness.", "The cut isn't flat, but goes round some atoms.", "The cut breaks 25.7 Hf–Hf (3.13 to 3.28 Å), 10.7 Hf–Ga (2.93 Å), 8.6 Ga–Ga (3.28 Å) and 8.6 Hf–C (2.27 Å) bonds per nm², for the two new faces together.", "The slab's two sides differ, so its energy and stress are their means, and any pair of numbers is in the order of the terminations.", "The slab is bare and stoichiometric. A learned potential (PET-OMat) chose its cut and starting positions, from which r²SCAN relaxed it, with its middle held. A reconstruction may have been missed, and no other thickness was tried.", "The values leave out spin–orbit coupling."], "values": {"mean_surface_energy_J_per_m2": 2.19, "work_function_eV": [3.83, 3.55], "mean_tensile_surface_stress_averaged_over_directions_N_per_m": 1.7, "outer_atoms_move_out_from_slab_middle_A": [{"Ga": -0.39}, {"Hf": -0.25}]}, "structure": {"cell": {"a": 3.279, "c": 13.929}, "sites": [["Hf", "4f", "1/3", "2/3", 0.5894], ["Ga", "2c", "1/3", "2/3", 0.25], ["C", "2a", 0, 0, 0]], "relaxed_in": "r²SCAN", "starting_structure": "a calculated one, made by putting other elements into a structure from the Materials Project or the Crystallography Open Database and relaxing it with the learned potential PET-OMat", "slab": {"atoms": 32, "thickness_A": 11.1, "surface_cell": {"a": 3.28, "b": 14.31, "gamma": 83.4}}}, "ground_state": {"method": "r²SCAN", "program": "dft", "energy_above_hull_meV_per_atom": 20, "magnetic_order": "none"}, "notes_on_the_results": {"notes": ["Another cut of this face gives 2.14 J/m²."]}, "run_times": {"this_property": ["The learned potential PET-OMat, first guess at the structure, which DFT may not use (8 atoms): 9 s on 4 vCPUs (Intel Xeon).", "The learned potential PET-OMat, screening and relaxations of candidate slabs, 3 runs (at most 112 atoms): from 66 s (1 face) to 4.3 min (13 faces) on 16 vCPUs (AMD EPYC), summing to 7.1 min.", "r²SCAN relaxation in a fixed cell, 2 runs (cell with vacuum): 25 s (8 atoms, 121 k-points, 5 steps) and 2.4 min (32 atoms, 33 k-points, 6 steps) on 4 vCPUs (Intel Xeon).", "r²SCAN relaxation in a fixed cell (32 atoms, 33 k-points, cell with vacuum, 6 steps): 2.8 min on 16 vCPUs (AMD EPYC).", "r²SCAN single point, 5 runs: from 23 s (8 atoms, 289 k-points, cell with vacuum) to 2.4 min (32 atoms, 68 k-points, cell with vacuum) on 4 vCPUs, summing to 5.4 min.", "r²SCAN single point (32 atoms, 68 k-points, cell with vacuum): 6 s on one H100 GPU.", "r²SCAN relaxation in a fixed cell (64 atoms, 18 k-points, cell with vacuum, 6 steps): 4.2 min on 16 vCPUs (Intel Xeon).", "r²SCAN single point, 2 runs: 88 s (16 atoms, 864 k-points) and 4.8 min (64 atoms, 36 k-points, cell with vacuum) on 16 vCPUs (Intel Xeon).", "Together these used 6.0 vCPU-hours and 6 s of an H100.", "These runs were for 4 cuts of its faces together."]}}